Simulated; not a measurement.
{"material": "Ni₃Sn₄ on Ge(111)", "family": "metallic compounds on silicon and germanium", "design": {"semiconductor": "Ge", "face": "(111)", "contact": "Ni3Sn4"}, "name": "Ni₃Sn₄ on Ge(111)", "semiconductor": "Ge", "semiconductor_face": "(111)", "contact": "Ni3Sn4", "contact_structure": "relaxed from COD 2106093", "contact_space_group": "C2/m", "spin": "none, so any magnetic order is left out", "terminating_element": null, "segregated_element": null, "method": "Periodic cells of alternating semiconductor and contact, each with two interfaces and its own orientation of the contact, which takes the strain. The learned potential PET-MAD chose each cell's endings and arrangement. Our DFT code then relaxed all but the semiconductor's middle in r²SCAN (PAW, 480 eV). A barrier joins r²SCAN's Fermi level to the bulk's HSE06 band edges through the electrostatic potential in that middle, with spin–orbit coupling in the valence edge. It and the interface energy are means of the cell's two interfaces. The interface energy is against the bulk semiconductor and the strained contact, whose strain energy is the learned potential's, at the chemical potentials given, which are in the middle of any range that is left free, and against the pure element for any added atoms. That with no reservoir has each cell at the potentials that favour it least, of those that the two crystals allow. A relaxation has settled once its forces are under 0.12 eV/Å and the next step promises under 0.03 eV, or once they are under 0.35 eV/Å and two steps have gained under 0.03 eV.", "check_against_measurements": {"summary": "This method failed its comparison with measurements on such contacts. Against published barriers of 12 compound contacts on Si and Ge, half of them sputtered nitrides and most with one reading, it was 0.30 eV off (root mean square). The difference between two contacts was 0.36 eV off, which is worse than the 0.26 eV of predicting none, and had the right sign in only 7 of 18 pairs that differ by 0.2 eV or more. Three of the nitrides, including the worst miss, had an amorphous layer at the interface, which the calculation lacks, but it fails without them too. SiGe and interface energies are unchecked. So these values are this method's, and aren't known to be a real contact's.", "properties": {}}, "known_limit": "In the comparison with measurements, six of the seven contacts on Ge whose electron barriers were calculated under 0.35 eV measure 0.49 to 0.60 eV. So a low calculated electron barrier on Ge, or a high one for holes, is probably not a real contact's.", "notes": ["every interface is clean and at 0 K; the search lets the outer 3 to 4 Å of each crystal mix, which for a reactive metal can take up most or all of the contact, as that may be only 11 Å thick", "the search is short and can miss the lowest arrangement, and the barriers have no image lowering or band bending", "the k-mesh is shifted to leave out the zone's centre, so states at a band's very edge aren't sampled; a negative barrier means that the Fermi level lies in the band, and its size is rough", "VASP supplied the band edges' small steps from the k-mesh to the true extrema, and the spin–orbit shift"], "caution": "Some of these results are doubtful; see the notes after them.", "electron_barrier_eV": 0.71, "hole_barrier_eV": -0.06, "hse06_band_gap_eV": 0.65, "interface_energy_J_per_m2": 0.72, "interface_energy_with_no_reservoir_J_per_m2": 0.78, "values_are": "means over the cells", "cells_without_a_result": 0, "barrier_standard_error_eV": 0.07, "barrier_standard_error_is": "from the 0.14 eV by which such a contact's cells usually scatter", "chemical_potentials_against_the_elements_eV": {"Ge": 0.0, "Ni": -0.29, "Sn": -0.21}, "cells": [{"contact_face": "(31-1)", "contact_strains_percent": [5.3, 0.1], "area_angstrom2": 97.6, "formula": "Ge112Ni26Sn40", "electron_barrier_eV": 0.71, "hole_barrier_eV": -0.06, "interface_energy_J_per_m2": 0.7, "k_mesh": [4, 2, 1], "largest_force_eV_per_angstrom": 0.031, "relaxation_settled": true, "thickest_mixed_layer_angstrom": 0.0, "contact_atoms": 66, "contact_atoms_over_3.6_angstrom_from_the_semiconductors": 49, "structure_from_the_learned_potential": {"lattice_angstrom": [[0.0, 6.951, 0.0], [-14.047, -3.476, 0.0], [0.515, 0.252, 39.989]], "species": ["Sn", "Sn", "Sn", "Sn", "Ni", "Ni", "Ni", "Ni", "Ni", "Ni", "Sn", "Sn", "Sn", "Sn", "Ni", "Sn", "Sn", "Ni", "Sn", "Sn", "Ge", "Ge", "Ge", "Ge", "Ge", "Ge", "Ge", "Ge", "Ge", "Ge", "Ge", "Ge", "Ge", "Ge", "Ge", "Ge", "Ge", "Ge", "Ge", "Ge", "Ge", "Ge", "Ge", "Ge", "Ge", "Ge", "Ge", "Ge", "Ge", "Ge", "Ge", "Ge", "Ge", "Ge", "Ge", "Ge", "Ge", "Ge", "Ge", "Ge", "Ge", "Ge", "Ge", "Ge", "Ge", "Ge", "Ge", "Ge", "Ge", "Ge", "Ge", "Ge", "Ge", "Ge", "Ge", "Ge", "Ge", "Ge", "Ge", "Ge", "Ge", "Ge", "Ge", "Ge", "Ge", "Ge", "Ge", "Ge", "Ge", "Ge", "Ge", "Ge", "Ge", "Ge", "Ge", "Ge", "Ge", "Ge", "Ge", "Ge", "Ge", "Ge", "Ge", "Ge", "Ge", "Ge", "Ge", "Ge", "Ge", "Ge", "Ge", "Ge", "Ge", "Ge", "Ge", "Ge", "Ge", "Ge", "Ge", "Ge", "Ge", "Ge", "Ge", "Ge", "Ge", "Ge", "Ge", "Ge", "Ge", "Ge", "Ge", "Ge", "Sn", "Ni", "Sn", "Sn", "Sn", "Sn", "Sn", "Sn", "Sn", "Ni", "Ni", "Ni", "Ni", "Ni", "Sn", "Sn", "Sn", "Sn", "Sn", "Sn", "Ni", "Ni", "Sn", "Sn", "Ni", "Ni", "Sn", "Sn", "Ni", "Ni", "Sn", "Sn", "Sn", "Sn", "Ni", "Ni", "Sn", "Sn", "Ni", "Ni", "Sn", "Sn", "Ni", "Ni", "Sn", "Sn"], "cartesian_positions_angstrom": [[-1.184, 1.854, -17.1], [-8.25, 3.566, -17.102], [-11.488, 2.134, -16.933], [-4.444, 0.425, -16.786], [-6.071, 5.069, -16.977], [-13.06, -0.164, -16.966], [-1.495, 4.295, -15.949], [-8.501, -0.856, -15.949], [-3.989, 5.271, -15.44], [-10.996, 0.058, -15.402], [-5.826, 2.871, -15.294], [-12.629, -2.327, -15.251], [-8.932, 1.57, -14.74], [-1.893, -0.41, -14.609], [-0.8, 2.067, -14.534], [-13.368, 0.849, -14.556], [-6.396, -1.16, -14.533], [-11.392, 2.524, -14.382], [-9.876, -2.098, -14.252], [-3.098, 3.109, -14.273], [-0.098, 2.301, -12.193], [-11.959, 2.339, -12.09], [-8.118, 2.248, -12.064], [-1.948, 5.845, -11.959], [-6.057, -1.128, -11.888], [-3.95, 2.423, -11.832], [-10.047, -1.258, -11.752], [-12.111, -0.006, -11.21], [-13.972, 3.504, -11.152], [-6.083, 3.45, -11.173], [-3.979, 0.036, -11.144], [-1.925, 3.534, -11.02], [-8.062, 0.007, -11.032], [-10.023, 3.384, -10.955], [-12.063, -0.014, -8.702], [-14.02, 3.493, -8.671], [-6.029, 3.472, -8.668], [-4.006, 0.017, -8.653], [-1.972, 3.506, -8.572], [-8.029, -0.005, -8.578], [-10.031, 3.437, -8.532], [-4.018, 4.644, -7.806], [-1.985, 1.164, -7.802], [-14.013, 1.186, -7.785], [-12.04, -2.307, -7.786], [-6.013, 1.165, -7.791], [-10.063, 1.117, -7.775], [-8.018, 4.62, -7.776], [-8.027, 4.634, -5.325], [-4.013, 4.634, -5.325], [-6.02, 1.158, -5.325], [0.0, 4.634, -5.325], [-2.007, 1.158, -5.325], [-10.033, 1.158, -5.325], [-12.04, -2.317, -5.325], [-6.02, -1.158, -4.506], [-2.007, 5.793, -4.506], [-4.013, 2.317, -4.506], [-12.04, 2.317, -4.506], [0.0, 2.317, -4.506], [-8.027, 2.317, -4.506], [-10.033, -1.158, -4.506], [-6.02, -1.158, -2.048], [-2.007, 5.793, -2.048], [-4.013, 2.317, -2.048], [-12.04, 2.317, -2.048], [0.0, 2.317, -2.048], [-8.027, 2.317, -2.048], [-10.033, -1.158, -2.048], [-4.013, 0.0, -1.229], [0.0, 6.951, -1.229], [-2.007, 3.476, -1.229], [-10.033, 3.476, -1.229], [-12.04, 0.0, -1.229], [-6.02, 3.476, -1.229], [-8.027, 0.0, -1.229], [-4.013, 0.0, 1.229], [0.0, 6.951, 1.229], [-2.007, 3.476, 1.229], [-10.033, 3.476, 1.229], [-12.04, 0.0, 1.229], [-6.02, 3.476, 1.229], [-8.027, 0.0, 1.229], [-2.007, 1.158, 2.048], [-12.04, -2.317, 2.048], [0.0, 4.634, 2.048], [-8.027, 4.634, 2.048], [-10.033, 1.158, 2.048], [-4.013, 4.634, 2.048], [-6.02, 1.158, 2.048], [-2.007, 1.158, 4.506], [-12.04, -2.317, 4.506], [0.0, 4.634, 4.506], [-8.027, 4.634, 4.506], [-10.033, 1.158, 4.506], [-4.013, 4.634, 4.506], [-6.02, 1.158, 4.506], [0.0, 2.317, 5.325], [-10.033, -1.158, 5.325], [-12.04, 2.317, 5.325], [-6.02, -1.158, 5.325], [-8.027, 2.317, 5.325], [-2.007, 5.793, 5.325], [-4.013, 2.317, 5.325], [-12.054, 2.311, 7.772], [-8.036, 2.287, 7.776], [-10.012, -1.15, 7.778], [-4.009, 2.332, 7.793], [-2.018, 5.796, 7.797], [-14.047, -1.166, 7.796], [-6.034, -1.142, 7.814], [-10.038, 3.472, 8.539], [-6.045, 3.466, 8.583], [-12.025, -0.009, 8.587], [-14.056, 3.462, 8.635], [-4.014, 0.025, 8.649], [-2.0, 3.483, 8.653], [-8.037, 0.001, 8.719], [-10.045, 3.466, 10.96], [-6.102, 3.448, 11.037], [-12.002, 0.023, 11.035], [-14.007, 3.45, 11.117], [-4.033, 0.039, 11.138], [-2.006, 3.487, 11.149], [-8.099, 0.032, 11.24], [-4.11, 4.629, 11.829], [-11.985, -2.305, 11.859], [-8.099, 4.595, 11.941], [-1.961, 1.161, 11.977], [-13.986, 1.116, 11.994], [-6.047, 1.174, 12.037], [-10.114, 1.271, 12.088], [-4.749, 4.723, 14.385], [-10.432, 1.857, 14.354], [-8.437, 3.595, 14.458], [-12.731, 0.704, 14.423], [-11.958, 3.973, 14.476], [-1.494, 1.76, 14.581], [-5.943, 1.318, 14.77], [-9.03, -0.158, 15.188], [-1.978, 4.951, 15.243], [-3.785, 2.567, 15.492], [-13.344, -1.442, 15.898], [-6.305, 3.603, 15.974], [-8.782, 4.569, 16.86], [-1.734, 2.796, 16.978], [-3.354, 0.446, 16.802], [-10.287, 2.253, 16.875], [-6.583, -0.895, 17.031], [-13.668, 0.853, 17.244], [-11.21, -1.395, 17.487], [-4.182, 3.81, 17.693], [-2.005, 5.37, 17.853], [-9.014, 0.089, 17.828], [-7.443, 2.349, 17.863], [-0.39, 0.65, 17.838], [-4.541, -0.731, 18.655], [-11.538, 1.034, 18.681], [-1.555, 3.166, 19.522], [-8.587, -2.04, 19.44], [-7.008, 0.192, 19.483], [-14.058, 1.972, 19.566], [-11.848, 3.486, 19.69], [-4.817, 1.689, 19.747], [-9.447, 1.197, 20.225], [-2.444, -0.52, 20.249], [-0.239, 0.986, 20.486], [-7.277, 2.722, 20.447], [-5.738, 4.952, 20.477], [-12.721, -0.249, 20.485], [-2.724, 1.89, 21.36], [-9.761, 3.648, 21.265], [-13.874, 2.313, 22.15], [-6.839, 0.571, 22.095], [-5.273, 2.775, 22.106], [-12.272, -2.405, 22.109], [-10.071, -0.892, 22.351], [-3.095, 4.314, 22.32]]}, "structure_relaxed_in_r2scan": {"lattice_angstrom": [[0.0, 6.951, 0.0], [-14.047, -3.476, 0.0], [0.652, 0.189, 39.875]], "species": ["Sn", "Sn", "Sn", "Sn", "Ni", "Ni", "Ni", "Ni", "Ni", "Ni", "Sn", "Sn", "Sn", "Sn", "Ni", "Sn", "Sn", "Ni", "Sn", "Sn", "Ge", "Ge", "Ge", "Ge", "Ge", "Ge", "Ge", "Ge", "Ge", "Ge", "Ge", "Ge", "Ge", "Ge", "Ge", "Ge", "Ge", "Ge", "Ge", "Ge", "Ge", "Ge", "Ge", "Ge", "Ge", "Ge", "Ge", "Ge", "Ge", "Ge", "Ge", "Ge", "Ge", "Ge", "Ge", "Ge", "Ge", "Ge", "Ge", "Ge", "Ge", "Ge", "Ge", "Ge", "Ge", "Ge", "Ge", "Ge", "Ge", "Ge", "Ge", "Ge", "Ge", "Ge", "Ge", "Ge", "Ge", "Ge", "Ge", "Ge", "Ge", "Ge", "Ge", "Ge", "Ge", "Ge", "Ge", "Ge", "Ge", "Ge", "Ge", "Ge", "Ge", "Ge", "Ge", "Ge", "Ge", "Ge", "Ge", "Ge", "Ge", "Ge", "Ge", "Ge", "Ge", "Ge", "Ge", "Ge", "Ge", "Ge", "Ge", "Ge", "Ge", "Ge", "Ge", "Ge", "Ge", "Ge", "Ge", "Ge", "Ge", "Ge", "Ge", "Ge", "Ge", "Ge", "Ge", "Ge", "Ge", "Ge", "Ge", "Ge", "Sn", "Ni", "Sn", "Sn", "Sn", "Sn", "Sn", "Sn", "Sn", "Ni", "Ni", "Ni", "Ni", "Ni", "Sn", "Sn", "Sn", "Sn", "Sn", "Sn", "Ni", "Ni", "Sn", "Sn", "Ni", "Ni", "Sn", "Sn", "Ni", "Ni", "Sn", "Sn", "Sn", "Sn", "Ni", "Ni", "Sn", "Sn", "Ni", "Ni", "Sn", "Sn", "Ni", "Ni", "Sn", "Sn"], "cartesian_positions_angstrom": [[-1.277, 1.869, -17.038], [-8.304, 3.581, -16.997], [-11.577, 2.156, -16.871], [-4.535, 0.507, -16.661], [-6.155, 5.147, -16.899], [-13.195, -0.141, -16.837], [-1.579, 4.322, -15.91], [-8.551, -0.817, -15.904], [-4.037, 5.285, -15.379], [-11.05, 0.115, -15.332], [-5.901, 2.918, -15.194], [-12.64, -2.307, -15.185], [-8.998, 1.605, -14.635], [-1.912, -0.377, -14.558], [-0.784, 2.151, -14.501], [-13.447, 0.919, -14.47], [-6.474, -1.16, -14.449], [-11.466, 2.533, -14.314], [-9.905, -2.059, -14.199], [-3.119, 3.093, -14.237], [-0.09, 2.325, -12.15], [-11.972, 2.36, -12.01], [-8.127, 2.246, -12.004], [-1.955, 5.88, -11.908], [-6.055, -1.115, -11.819], [-3.97, 2.427, -11.787], [-10.069, -1.21, -11.709], [-12.13, 0.02, -11.158], [-13.975, 3.531, -11.114], [-6.097, 3.451, -11.163], [-3.982, 0.044, -11.103], [-1.931, 3.546, -11.014], [-8.07, 0.006, -10.996], [-10.03, 3.416, -10.94], [-12.07, -0.001, -8.666], [-14.025, 3.505, -8.638], [-6.039, 3.471, -8.652], [-4.014, 0.023, -8.621], [-1.978, 3.517, -8.563], [-8.034, -0.002, -8.55], [-10.034, 3.45, -8.515], [-4.026, 4.639, -7.809], [-1.994, 1.168, -7.799], [-14.024, 1.19, -7.777], [-12.042, -2.301, -7.78], [-6.02, 1.163, -7.786], [-10.064, 1.124, -7.772], [-8.019, 4.621, -7.773], [-8.027, 4.634, -5.325], [-4.013, 4.634, -5.325], [-6.02, 1.158, -5.325], [0.0, 4.634, -5.325], [-2.007, 1.158, -5.325], [-10.033, 1.158, -5.325], [-12.04, -2.317, -5.325], [-6.02, -1.158, -4.506], [-2.007, 5.793, -4.506], [-4.013, 2.317, -4.506], [-12.04, 2.317, -4.506], [0.0, 2.317, -4.506], [-8.027, 2.317, -4.506], [-10.033, -1.158, -4.506], [-6.02, -1.158, -2.048], [-2.007, 5.793, -2.048], [-4.013, 2.317, -2.048], [-12.04, 2.317, -2.048], [0.0, 2.317, -2.048], [-8.027, 2.317, -2.048], [-10.033, -1.158, -2.048], [-4.013, 0.0, -1.229], [0.0, 6.951, -1.229], [-2.007, 3.476, -1.229], [-10.033, 3.476, -1.229], [-12.04, 0.0, -1.229], [-6.02, 3.476, -1.229], [-8.027, 0.0, -1.229], [-4.013, 0.0, 1.229], [0.0, 6.951, 1.229], [-2.007, 3.476, 1.229], [-10.033, 3.476, 1.229], [-12.04, 0.0, 1.229], [-6.02, 3.476, 1.229], [-8.027, 0.0, 1.229], [-2.007, 1.158, 2.048], [-12.04, -2.317, 2.048], [0.0, 4.634, 2.048], [-8.027, 4.634, 2.048], [-10.033, 1.158, 2.048], [-4.013, 4.634, 2.048], [-6.02, 1.158, 2.048], [-2.007, 1.158, 4.506], [-12.04, -2.317, 4.506], [0.0, 4.634, 4.506], [-8.027, 4.634, 4.506], [-10.033, 1.158, 4.506], [-4.013, 4.634, 4.506], [-6.02, 1.158, 4.506], [0.0, 2.317, 5.325], [-10.033, -1.158, 5.325], [-12.04, 2.317, 5.325], [-6.02, -1.158, 5.325], [-8.027, 2.317, 5.325], [-2.007, 5.793, 5.325], [-4.013, 2.317, 5.325], [-12.052, 2.315, 7.764], [-8.035, 2.285, 7.769], [-10.009, -1.15, 7.764], [-4.005, 2.324, 7.79], [-2.014, 5.798, 7.795], [-14.049, -1.164, 7.791], [-6.03, -1.15, 7.812], [-10.034, 3.471, 8.512], [-6.04, 3.452, 8.564], [-12.021, -0.012, 8.546], [-14.051, 3.459, 8.619], [-4.011, 0.01, 8.632], [-1.999, 3.481, 8.631], [-8.034, -0.009, 8.69], [-10.038, 3.454, 10.928], [-6.084, 3.432, 11.014], [-11.985, 0.021, 10.983], [-14.003, 3.451, 11.105], [-4.035, 0.018, 11.117], [-1.986, 3.473, 11.12], [-8.111, 0.02, 11.201], [-4.079, 4.602, 11.784], [-11.972, -2.302, 11.803], [-8.085, 4.583, 11.871], [-1.973, 1.141, 11.923], [-13.975, 1.103, 11.928], [-6.052, 1.143, 11.976], [-10.111, 1.257, 12.034], [-4.806, 4.762, 14.323], [-10.416, 1.81, 14.312], [-8.43, 3.56, 14.369], [-12.72, 0.634, 14.348], [-11.992, 3.92, 14.409], [-1.438, 1.634, 14.543], [-5.888, 1.273, 14.712], [-9.144, -0.277, 15.141], [-1.958, 4.947, 15.188], [-3.751, 2.578, 15.411], [-13.323, -1.508, 15.885], [-6.288, 3.565, 15.929], [-8.729, 4.515, 16.787], [-1.724, 2.765, 16.91], [-3.302, 0.432, 16.745], [-10.28, 2.205, 16.814], [-6.592, -0.869, 16.923], [-13.654, 0.855, 17.133], [-11.194, -1.457, 17.459], [-4.173, 3.763, 17.642], [-2.031, 5.326, 17.852], [-9.059, 0.04, 17.821], [-7.442, 2.329, 17.827], [-0.38, 0.616, 17.81], [-4.527, -0.744, 18.593], [-11.532, 1.006, 18.656], [-1.513, 3.127, 19.45], [-8.539, -2.071, 19.379], [-6.943, 0.186, 19.375], [-14.003, 1.941, 19.475], [-11.812, 3.476, 19.638], [-4.794, 1.692, 19.679], [-9.419, 1.15, 20.196], [-2.421, -0.554, 20.229], [-0.228, 0.935, 20.493], [-7.28, 2.688, 20.457], [-5.72, 4.938, 20.435], [-12.681, -0.31, 20.461], [-2.692, 1.872, 21.306], [-9.705, 3.623, 21.218], [-13.798, 2.28, 22.086], [-6.768, 0.569, 22.034], [-5.179, 2.775, 22.044], [-12.174, -2.434, 22.054], [-10.026, -0.896, 22.313], [-3.055, 4.318, 22.252]]}}, {"contact_face": "(31-1)", "contact_strains_percent": [5.3, 0.1], "area_angstrom2": 97.6, "formula": "Ge112Ni28Sn40", "electron_barrier_eV": 0.73, "hole_barrier_eV": -0.08, "interface_energy_J_per_m2": 0.72, "k_mesh": [4, 2, 1], "largest_force_eV_per_angstrom": 0.087, "relaxation_settled": true, "thickest_mixed_layer_angstrom": 0.0, "contact_atoms": 68, "contact_atoms_over_3.6_angstrom_from_the_semiconductors": 51, "structure_from_the_learned_potential": {"lattice_angstrom": [[0.0, 6.951, 0.0], [-14.047, -3.476, 0.0], [-2.881, 0.559, 40.049]], "species": ["Sn", "Sn", "Sn", "Sn", "Ni", "Ni", "Ni", "Ni", "Ni", "Ni", "Sn", "Sn", "Sn", "Sn", "Sn", "Ni", "Ni", "Sn", "Sn", "Sn", "Ge", "Ge", "Ge", "Ge", "Ge", "Ge", "Ge", "Ge", "Ge", "Ge", "Ge", "Ge", "Ge", "Ge", "Ge", "Ge", "Ge", "Ge", "Ge", "Ge", "Ge", "Ge", "Ge", "Ge", "Ge", "Ge", "Ge", "Ge", "Ge", "Ge", "Ge", "Ge", "Ge", "Ge", "Ge", "Ge", "Ge", "Ge", "Ge", "Ge", "Ge", "Ge", "Ge", "Ge", "Ge", "Ge", "Ge", "Ge", "Ge", "Ge", "Ge", "Ge", "Ge", "Ge", "Ge", "Ge", "Ge", "Ge", "Ge", "Ge", "Ge", "Ge", "Ge", "Ge", "Ge", "Ge", "Ge", "Ge", "Ge", "Ge", "Ge", "Ge", "Ge", "Ge", "Ge", "Ge", "Ge", "Ge", "Ge", "Ge", "Ge", "Ge", "Ge", "Ge", "Ge", "Ge", "Ge", "Ge", "Ge", "Ge", "Ge", "Ge", "Ge", "Ge", "Ge", "Ge", "Ge", "Ge", "Ge", "Ge", "Ge", "Ge", "Ge", "Ge", "Ge", "Ge", "Ge", "Ge", "Ge", "Ge", "Ge", "Ge", "Sn", "Sn", "Ni", "Sn", "Sn", "Ni", "Sn", "Sn", "Sn", "Sn", "Ni", "Ni", "Ni", "Ni", "Ni", "Ni", "Sn", "Sn", "Sn", "Sn", "Sn", "Sn", "Ni", "Ni", "Sn", "Sn", "Ni", "Ni", "Sn", "Sn", "Ni", "Ni", "Sn", "Sn", "Sn", "Sn", "Ni", "Ni", "Sn", "Sn", "Ni", "Ni", "Sn", "Sn", "Ni", "Ni", "Sn", "Sn"], "cartesian_positions_angstrom": [[-5.206, -1.188, -17.337], [-12.177, 0.698, -16.96], [-8.883, 2.037, -16.956], [-1.909, 0.192, -16.938], [-7.388, 4.317, -17.104], [-0.129, 2.577, -16.952], [-4.846, 3.505, -15.982], [-11.859, -1.922, -15.908], [-2.183, 2.32, -15.614], [-9.345, 4.152, -15.454], [-7.527, -0.414, -15.309], [-1.044, 4.595, -15.253], [-11.357, 2.675, -14.706], [-7.038, 3.335, -14.679], [-14.06, -1.959, -14.483], [-8.904, 1.643, -14.41], [-2.101, -0.196, -14.381], [-4.472, 5.603, -14.379], [-10.341, -0.618, -14.346], [-4.139, 1.663, -14.334], [-8.152, 2.217, -12.144], [-2.005, 5.964, -12.127], [-12.052, 2.376, -12.024], [-5.885, -1.231, -11.967], [-14.018, -1.141, -11.919], [-10.03, -1.177, -11.799], [-4.062, 2.252, -11.767], [-2.017, 3.573, -11.232], [-7.951, -0.045, -11.144], [-6.127, 3.403, -11.133], [-10.047, 3.432, -11.081], [-12.034, 0.066, -11.086], [-14.046, -3.453, -11.071], [-3.965, -0.048, -10.925], [-2.003, 3.505, -8.713], [-7.992, -0.012, -8.653], [-6.047, 3.461, -8.65], [-10.025, 3.468, -8.617], [-14.034, 3.478, -8.614], [-12.05, 0.029, -8.616], [-3.995, -0.013, -8.514], [-1.982, 1.194, -7.794], [-10.013, 1.149, -7.795], [-12.032, -2.306, -7.794], [-4.018, 4.602, -7.79], [-8.025, 4.633, -7.785], [-0.016, 4.644, -7.782], [-6.019, 1.159, -7.774], [-8.027, 4.634, -5.325], [-4.013, 4.634, -5.325], [-6.02, 1.158, -5.325], [0.0, 4.634, -5.325], [-2.007, 1.158, -5.325], [-10.033, 1.158, -5.325], [-12.04, -2.317, -5.325], [-6.02, -1.158, -4.506], [-2.007, 5.793, -4.506], [-4.013, 2.317, -4.506], [-12.04, 2.317, -4.506], [0.0, 2.317, -4.506], [-8.027, 2.317, -4.506], [-10.033, -1.158, -4.506], [-6.02, -1.158, -2.048], [-2.007, 5.793, -2.048], [-4.013, 2.317, -2.048], [-12.04, 2.317, -2.048], [0.0, 2.317, -2.048], [-8.027, 2.317, -2.048], [-10.033, -1.158, -2.048], [-4.013, 0.0, -1.229], [0.0, 6.951, -1.229], [-2.007, 3.476, -1.229], [-10.033, 3.476, -1.229], [-12.04, 0.0, -1.229], [-6.02, 3.476, -1.229], [-8.027, 0.0, -1.229], [-4.013, 0.0, 1.229], [0.0, 6.951, 1.229], [-2.007, 3.476, 1.229], [-10.033, 3.476, 1.229], [-12.04, 0.0, 1.229], [-6.02, 3.476, 1.229], [-8.027, 0.0, 1.229], [-2.007, 1.158, 2.048], [-12.04, -2.317, 2.048], [0.0, 4.634, 2.048], [-8.027, 4.634, 2.048], [-10.033, 1.158, 2.048], [-4.013, 4.634, 2.048], [-6.02, 1.158, 2.048], [-2.007, 1.158, 4.506], [-12.04, -2.317, 4.506], [0.0, 4.634, 4.506], [-8.027, 4.634, 4.506], [-10.033, 1.158, 4.506], [-4.013, 4.634, 4.506], [-6.02, 1.158, 4.506], [0.0, 2.317, 5.325], [-10.033, -1.158, 5.325], [-12.04, 2.317, 5.325], [-6.02, -1.158, 5.325], [-8.027, 2.317, 5.325], [-2.007, 5.793, 5.325], [-4.013, 2.317, 5.325], [-12.053, 2.342, 7.78], [-14.039, -1.168, 7.782], [-8.026, 2.293, 7.778], [-10.019, -1.128, 7.784], [-4.045, 2.308, 7.794], [-6.04, -1.169, 7.792], [-2.006, 5.782, 7.801], [-10.02, 3.492, 8.544], [-2.009, 3.437, 8.599], [-12.042, 0.029, 8.597], [-4.028, -0.018, 8.614], [-14.054, -3.468, 8.673], [-6.062, 3.471, 8.653], [-8.019, -0.002, 8.696], [-9.989, 3.522, 10.97], [-2.044, 3.379, 11.062], [-12.016, 0.078, 11.06], [-4.022, -0.014, 11.074], [-6.129, 3.465, 11.127], [-0.026, 0.034, 11.176], [-7.99, -0.001, 11.195], [-4.06, 4.581, 11.8], [-11.963, -2.258, 11.812], [-0.047, 4.616, 11.875], [-10.009, 1.262, 11.924], [-2.069, 1.074, 12.106], [-5.947, 1.18, 12.094], [-8.116, 4.619, 12.172], [-11.051, -1.512, 14.227], [-3.817, 3.665, 14.269], [-5.307, 1.356, 14.372], [-0.324, 4.597, 14.523], [-7.271, -0.312, 14.543], [-8.76, 4.387, 14.513], [-9.886, 1.93, 14.578], [-2.835, 0.387, 14.773], [-6.56, 3.449, 15.258], [-13.774, -1.766, 15.274], [-4.917, -1.115, 15.387], [-11.963, 0.632, 15.42], [-9.458, -0.314, 15.895], [-2.418, 4.915, 15.944], [-6.99, -1.335, 16.933], [-14.036, 0.428, 16.978], [-12.419, 2.722, 16.783], [-5.4, 0.962, 16.927], [-2.149, 2.393, 17.106], [-9.175, 4.174, 17.074], [-4.503, 4.636, 17.635], [-11.577, -0.577, 17.646], [-13.753, -2.121, 17.871], [-6.711, 3.125, 17.872], [-8.323, 0.91, 17.804], [-1.27, 6.097, 17.902], [-11.226, 3.948, 18.619], [-4.174, 2.23, 18.714], [-0.155, 3.548, 19.524], [-7.193, -1.665, 19.452], [-8.738, 3.044, 19.481], [-1.7, 1.303, 19.556], [-3.861, -0.218, 19.758], [-10.941, 1.537, 19.73], [-6.283, 2.038, 20.247], [-13.31, -3.172, 20.266], [-1.442, 5.739, 20.527], [-8.491, 0.549, 20.391], [-10.061, -1.715, 20.432], [-2.974, 3.486, 20.557], [-13.036, 1.351, 21.36], [-5.989, -0.403, 21.252], [-1.859, 0.912, 22.184], [-8.856, 2.718, 22.126], [-10.448, 0.458, 22.108], [-3.455, 5.621, 22.164], [-5.676, 4.137, 22.325], [-12.694, -1.035, 22.378]]}, "structure_relaxed_in_r2scan": {"lattice_angstrom": [[0.0, 6.951, 0.0], [-14.047, -3.476, 0.0], [-2.924, 0.569, 40.026]], "species": ["Sn", "Sn", "Sn", "Sn", "Ni", "Ni", "Ni", "Ni", "Ni", "Ni", "Sn", "Sn", "Sn", "Sn", "Sn", "Ni", "Ni", "Sn", "Sn", "Sn", "Ge", "Ge", "Ge", "Ge", "Ge", "Ge", "Ge", "Ge", "Ge", "Ge", "Ge", "Ge", "Ge", "Ge", "Ge", "Ge", "Ge", "Ge", "Ge", "Ge", "Ge", "Ge", "Ge", "Ge", "Ge", "Ge", "Ge", "Ge", "Ge", "Ge", "Ge", "Ge", "Ge", "Ge", "Ge", "Ge", "Ge", "Ge", "Ge", "Ge", "Ge", "Ge", "Ge", "Ge", "Ge", "Ge", "Ge", "Ge", "Ge", "Ge", "Ge", "Ge", "Ge", "Ge", "Ge", "Ge", "Ge", "Ge", "Ge", "Ge", "Ge", "Ge", "Ge", "Ge", "Ge", "Ge", "Ge", "Ge", "Ge", "Ge", "Ge", "Ge", "Ge", "Ge", "Ge", "Ge", "Ge", "Ge", "Ge", "Ge", "Ge", "Ge", "Ge", "Ge", "Ge", "Ge", "Ge", "Ge", "Ge", "Ge", "Ge", "Ge", "Ge", "Ge", "Ge", "Ge", "Ge", "Ge", "Ge", "Ge", "Ge", "Ge", "Ge", "Ge", "Ge", "Ge", "Ge", "Ge", "Ge", "Ge", "Ge", "Ge", "Sn", "Sn", "Ni", "Sn", "Sn", "Ni", "Sn", "Sn", "Sn", "Sn", "Ni", "Ni", "Ni", "Ni", "Ni", "Ni", "Sn", "Sn", "Sn", "Sn", "Sn", "Sn", "Ni", "Ni", "Sn", "Sn", "Ni", "Ni", "Sn", "Sn", "Ni", "Ni", "Sn", "Sn", "Sn", "Sn", "Ni", "Ni", "Sn", "Sn", "Ni", "Ni", "Sn", "Sn", "Ni", "Ni", "Sn", "Sn"], "cartesian_positions_angstrom": [[-5.197, -1.17, -17.283], [-12.203, 0.72, -16.907], [-8.871, 2.032, -16.958], [-1.896, 0.173, -16.909], [-7.359, 4.293, -17.069], [-0.129, 2.538, -16.904], [-4.83, 3.477, -15.986], [-11.857, -1.907, -15.899], [-2.202, 2.31, -15.606], [-9.313, 4.157, -15.395], [-7.554, -0.431, -15.281], [-1.077, 4.588, -15.255], [-11.368, 2.681, -14.672], [-6.99, 3.229, -14.679], [-14.078, -1.956, -14.442], [-8.911, 1.652, -14.41], [-2.114, -0.188, -14.362], [-4.531, 5.623, -14.335], [-10.384, -0.598, -14.314], [-4.12, 1.684, -14.274], [-8.149, 2.257, -12.106], [-1.999, 5.99, -12.095], [-12.06, 2.392, -11.987], [-5.886, -1.196, -11.888], [-14.027, -1.124, -11.881], [-10.04, -1.164, -11.77], [-4.061, 2.288, -11.715], [-2.016, 3.602, -11.213], [-7.96, -0.022, -11.144], [-6.128, 3.424, -11.106], [-10.053, 3.448, -11.067], [-12.04, 0.074, -11.067], [-14.047, -3.441, -11.046], [-3.947, -0.02, -10.909], [-2.002, 3.514, -8.695], [-7.999, -0.005, -8.644], [-6.055, 3.47, -8.622], [-10.03, 3.471, -8.602], [-14.035, 3.483, -8.592], [-12.054, 0.036, -8.598], [-3.996, -0.006, -8.497], [-1.982, 1.196, -7.796], [-10.017, 1.15, -7.8], [-12.032, -2.302, -7.797], [-4.019, 4.604, -7.793], [-8.033, 4.635, -7.789], [-0.016, 4.646, -7.783], [-6.022, 1.157, -7.778], [-8.027, 4.634, -5.325], [-4.013, 4.634, -5.325], [-6.02, 1.158, -5.325], [0.0, 4.634, -5.325], [-2.007, 1.158, -5.325], [-10.033, 1.158, -5.325], [-12.04, -2.317, -5.325], [-6.02, -1.158, -4.506], [-2.007, 5.793, -4.506], [-4.013, 2.317, -4.506], [-12.04, 2.317, -4.506], [0.0, 2.317, -4.506], [-8.027, 2.317, -4.506], [-10.033, -1.158, -4.506], [-6.02, -1.158, -2.048], [-2.007, 5.793, -2.048], [-4.013, 2.317, -2.048], [-12.04, 2.317, -2.048], [0.0, 2.317, -2.048], [-8.027, 2.317, -2.048], [-10.033, -1.158, -2.048], [-4.013, 0.0, -1.229], [0.0, 6.951, -1.229], [-2.007, 3.476, -1.229], [-10.033, 3.476, -1.229], [-12.04, 0.0, -1.229], [-6.02, 3.476, -1.229], [-8.027, 0.0, -1.229], [-4.013, 0.0, 1.229], [0.0, 6.951, 1.229], [-2.007, 3.476, 1.229], [-10.033, 3.476, 1.229], [-12.04, 0.0, 1.229], [-6.02, 3.476, 1.229], [-8.027, 0.0, 1.229], [-2.007, 1.158, 2.048], [-12.04, -2.317, 2.048], [0.0, 4.634, 2.048], [-8.027, 4.634, 2.048], [-10.033, 1.158, 2.048], [-4.013, 4.634, 2.048], [-6.02, 1.158, 2.048], [-2.007, 1.158, 4.506], [-12.04, -2.317, 4.506], [0.0, 4.634, 4.506], [-8.027, 4.634, 4.506], [-10.033, 1.158, 4.506], [-4.013, 4.634, 4.506], [-6.02, 1.158, 4.506], [0.0, 2.317, 5.325], [-10.033, -1.158, 5.325], [-12.04, 2.317, 5.325], [-6.02, -1.158, 5.325], [-8.027, 2.317, 5.325], [-2.007, 5.793, 5.325], [-4.013, 2.317, 5.325], [-12.043, 2.346, 7.787], [-14.032, -1.16, 7.79], [-8.024, 2.299, 7.78], [-10.016, -1.129, 7.788], [-4.039, 2.311, 7.801], [-6.033, -1.166, 7.793], [-2.001, 5.784, 7.813], [-10.013, 3.492, 8.548], [-2.0, 3.432, 8.595], [-12.031, 0.029, 8.587], [-4.024, -0.019, 8.6], [-14.042, -3.466, 8.657], [-6.057, 3.47, 8.635], [-8.013, -0.004, 8.667], [-9.971, 3.52, 10.983], [-2.032, 3.374, 11.067], [-11.993, 0.064, 11.057], [-4.022, -0.021, 11.059], [-6.112, 3.466, 11.112], [-0.011, 0.031, 11.163], [-7.973, -0.008, 11.168], [-4.044, 4.577, 11.77], [-11.956, -2.275, 11.801], [-0.018, 4.61, 11.836], [-9.983, 1.25, 11.906], [-2.057, 1.053, 12.058], [-5.941, 1.174, 12.056], [-8.082, 4.619, 12.146], [-11.018, -1.549, 14.225], [-3.789, 3.681, 14.241], [-5.309, 1.343, 14.355], [-0.343, 4.568, 14.48], [-7.272, -0.279, 14.504], [-8.695, 4.442, 14.508], [-9.839, 1.916, 14.57], [-2.837, 0.401, 14.705], [-6.53, 3.425, 15.239], [-13.769, -1.753, 15.231], [-4.905, -1.09, 15.376], [-11.944, 0.611, 15.422], [-9.464, -0.328, 15.906], [-2.413, 4.932, 15.938], [-7.044, -1.355, 16.868], [-14.046, 0.477, 16.944], [-12.427, 2.785, 16.7], [-5.407, 0.953, 16.921], [-2.133, 2.371, 17.051], [-9.201, 4.152, 17.048], [-4.525, 4.658, 17.611], [-11.594, -0.548, 17.654], [-13.725, -2.084, 17.877], [-6.688, 3.112, 17.87], [-8.307, 0.896, 17.809], [-1.258, 6.115, 17.898], [-11.246, 3.953, 18.612], [-4.171, 2.238, 18.7], [-0.189, 3.558, 19.494], [-7.209, -1.692, 19.422], [-8.781, 3.027, 19.428], [-1.748, 1.293, 19.491], [-3.874, -0.234, 19.733], [-10.966, 1.52, 19.7], [-6.292, 2.054, 20.251], [-13.335, -3.152, 20.267], [-1.425, 5.75, 20.57], [-8.49, 0.554, 20.416], [-10.085, -1.72, 20.442], [-2.974, 3.476, 20.57], [-13.062, 1.334, 21.35], [-6.016, -0.414, 21.229], [-1.888, 0.917, 22.173], [-8.894, 2.708, 22.105], [-10.499, 0.449, 22.084], [-3.522, 5.615, 22.125], [-5.689, 4.109, 22.299], [-12.715, -1.064, 22.388]]}}, {"contact_face": "(310)", "contact_strains_percent": [2.0, -6.9], "area_angstrom2": 83.7, "formula": "Ge97Ni28Sn39", "electron_barrier_eV": 0.71, "hole_barrier_eV": -0.06, "interface_energy_J_per_m2": 0.71, "k_mesh": [4, 4, 1], "largest_force_eV_per_angstrom": 0.039, "relaxation_settled": true, "thickest_mixed_layer_angstrom": 0.2, "contact_atoms": 67, "contact_atoms_over_3.6_angstrom_from_the_semiconductors": 45, "structure_from_the_learned_potential": {"lattice_angstrom": [[-4.013, -6.951, 0.0], [8.027, -6.951, 0.0], [-2.167, 2.489, 40.878]], "species": ["Ni", "Ni", "Sn", "Sn", "Ni", "Ni", "Sn", "Sn", "Ni", "Sn", "Sn", "Sn", "Ni", "Ni", "Sn", "Ni", "Sn", "Sn", "Ge", "Ge", "Ge", "Ge", "Ge", "Ge", "Ge", "Ge", "Ge", "Ge", "Ge", "Ge", "Ge", "Ge", "Ge", "Ge", "Ge", "Ge", "Ge", "Ge", "Ge", "Ge", "Ge", "Ge", "Ge", "Ge", "Ge", "Ge", "Ge", "Ge", "Ge", "Ge", "Ge", "Ge", "Ge", "Ge", "Ge", "Ge", "Ge", "Ge", "Ge", "Ge", "Ge", "Ge", "Ge", "Ge", "Ge", "Ge", "Ge", "Ge", "Ge", "Ge", "Ge", "Ge", "Ge", "Ge", "Ge", "Ge", "Ge", "Ge", "Ge", "Ge", "Ge", "Ge", "Ge", "Ge", "Ge", "Ge", "Ge", "Ge", "Ge", "Ge", "Ge", "Ge", "Ge", "Ge", "Ge", "Ge", "Ge", "Ge", "Ge", "Ge", "Ge", "Ge", "Ge", "Ge", "Ge", "Ge", "Ge", "Ge", "Ge", "Ge", "Ge", "Ge", "Ge", "Ge", "Sn", "Ni", "Sn", "Ge", "Ni", "Sn", "Ni", "Sn", "Sn", "Ni", "Sn", "Sn", "Ni", "Ni", "Sn", "Sn", "Ni", "Ni", "Sn", "Sn", "Sn", "Sn", "Ni", "Ni", "Sn", "Sn", "Ni", "Ni", "Sn", "Sn", "Ni", "Ni", "Sn", "Sn", "Sn", "Sn", "Ni", "Ni", "Sn", "Sn", "Ni", "Ni", "Sn", "Sn", "Ni", "Ni", "Sn", "Sn", "Sn", "Sn"], "cartesian_positions_angstrom": [[1.118, -9.491, -17.243], [-2.967, -5.929, -17.14], [2.532, -7.385, -17.005], [-1.55, -3.885, -16.824], [0.846, -3.43, -16.235], [4.834, -6.914, -16.037], [3.16, -2.893, -15.491], [7.182, -6.393, -15.359], [0.514, -7.765, -15.374], [2.238, -9.949, -14.785], [-1.696, -6.431, -14.731], [1.199, -5.432, -14.665], [4.561, -11.335, -14.664], [2.811, -7.495, -14.36], [5.184, -8.818, -14.317], [-0.894, -4.014, -14.255], [0.446, -1.879, -14.228], [4.234, -5.286, -14.179], [4.117, -11.552, -12.259], [2.101, -8.009, -12.148], [-0.03, -4.6, -12.06], [-2.101, -8.147, -11.964], [5.953, -8.126, -11.806], [4.112, -4.655, -11.647], [0.005, -6.964, -11.244], [2.155, -10.347, -11.183], [3.982, -13.82, -11.148], [1.991, -3.51, -11.077], [-2.018, -3.512, -11.046], [3.99, -6.971, -10.893], [-0.008, -6.969, -8.724], [2.057, -10.395, -8.688], [4.002, -13.874, -8.66], [2.007, -3.479, -8.613], [-1.993, -3.505, -8.595], [4.01, -6.955, -8.485], [0.025, -9.27, -7.817], [-1.996, -5.821, -7.795], [0.001, -2.298, -7.798], [6.033, -5.752, -7.788], [1.969, -5.801, -7.782], [4.039, -9.287, -7.758], [0.0, -2.317, -5.325], [6.02, -5.793, -5.325], [0.0, -9.268, -5.325], [-2.007, -5.793, -5.325], [4.013, -9.268, -5.325], [2.007, -5.793, -5.325], [-2.007, -8.11, -4.506], [4.013, -11.585, -4.506], [2.007, -8.11, -4.506], [0.0, -4.634, -4.506], [6.02, -8.11, -4.506], [4.013, -4.634, -4.506], [-2.007, -8.11, -2.048], [4.013, -11.585, -2.048], [2.007, -8.11, -2.048], [0.0, -4.634, -2.048], [6.02, -8.11, -2.048], [4.013, -4.634, -2.048], [0.0, -6.951, -1.229], [-2.007, -3.476, -1.229], [4.013, -6.951, -1.229], [2.007, -3.476, -1.229], [0.0, 0.0, -1.229], [2.007, -10.427, -1.229], [0.0, -6.951, 1.229], [6.02, -10.427, 1.229], [4.013, -6.951, 1.229], [2.007, -3.476, 1.229], [8.027, -6.951, 1.229], [2.007, -10.427, 1.229], [2.007, -5.793, 2.048], [0.0, -2.317, 2.048], [6.02, -5.793, 2.048], [0.0, -9.268, 2.048], [-2.007, -5.793, 2.048], [4.013, -9.268, 2.048], [2.007, -5.793, 4.506], [0.0, -2.317, 4.506], [6.02, -5.793, 4.506], [0.0, -9.268, 4.506], [-2.007, -5.793, 4.506], [4.013, -9.268, 4.506], [4.013, -4.634, 5.325], [-2.007, -8.11, 5.325], [4.013, -11.585, 5.325], [2.007, -8.11, 5.325], [0.0, -4.634, 5.325], [6.02, -8.11, 5.325], [-2.033, -8.091, 7.751], [-0.02, -4.666, 7.788], [4.056, -4.641, 7.789], [6.018, -8.127, 7.796], [4.004, -11.547, 7.792], [1.98, -8.109, 7.813], [2.015, -3.473, 8.47], [3.999, -13.866, 8.577], [4.011, -6.968, 8.638], [-2.003, -3.493, 8.675], [-0.054, -6.978, 8.671], [2.018, -10.405, 8.726], [2.044, -3.453, 10.874], [-4.001, -6.906, 11.021], [4.022, -6.948, 11.114], [-0.148, -7.024, 11.156], [-1.971, -3.529, 11.166], [2.039, -10.394, 11.247], [1.908, -5.77, 11.618], [0.081, -2.291, 11.769], [6.043, -5.826, 12.029], [4.156, -9.235, 12.13], [-0.078, -9.36, 12.119], [-2.107, -5.811, 12.226], [1.737, -5.123, 14.137], [6.861, -6.474, 14.206], [0.775, -1.566, 14.266], [5.626, -8.461, 14.306], [3.16, -2.91, 14.305], [3.652, -10.926, 14.59], [-2.6, -5.987, 14.617], [4.778, -4.998, 14.593], [-0.281, -7.4, 14.708], [1.451, -9.611, 15.276], [-1.256, -3.91, 15.256], [2.838, -7.553, 15.374], [1.121, -3.489, 15.967], [5.137, -7.022, 16.125], [3.505, -13.47, 16.766], [3.435, -3.026, 16.927], [4.915, -11.416, 17.022], [0.848, -7.884, 17.148], [-1.394, -6.471, 17.386], [2.672, -9.995, 17.468], [5.513, -8.975, 17.62], [1.503, -5.452, 17.585], [-0.749, -4.055, 17.951], [3.25, -7.557, 18.024], [0.65, -1.944, 18.098], [4.665, -5.439, 18.173], [-1.049, -8.434, 18.964], [3.003, -11.947, 18.944], [5.322, -11.455, 19.753], [1.296, -7.978, 19.768], [-1.295, -2.396, 19.922], [2.718, -5.864, 19.966], [0.46, -4.473, 20.283], [4.466, -7.932, 20.332], [7.355, -6.935, 20.459], [3.343, -3.447, 20.495], [1.084, -2.056, 20.819], [5.092, -5.521, 20.87], [-1.504, -6.892, 21.017], [2.496, -10.368, 21.03], [0.843, -6.429, 21.821], [4.813, -9.87, 21.845], [-0.86, -2.488, 22.609], [3.152, -5.967, 22.704], [-3.46, -7.314, 22.752], [0.536, -10.809, 22.832], [2.299, -2.479, 23.194], [6.31, -5.9, 23.178], [5.145, -11.83, 23.311], [1.187, -8.389, 23.383]]}, "structure_relaxed_in_r2scan": {"lattice_angstrom": [[-4.013, -6.951, 0.0], [8.027, -6.951, 0.0], [-2.135, 2.481, 40.882]], "species": ["Ni", "Ni", "Sn", "Sn", "Ni", "Ni", "Sn", "Sn", "Ni", "Sn", "Sn", "Sn", "Ni", "Ni", "Sn", "Ni", "Sn", "Sn", "Ge", "Ge", "Ge", "Ge", "Ge", "Ge", "Ge", "Ge", "Ge", "Ge", "Ge", "Ge", "Ge", "Ge", "Ge", "Ge", "Ge", "Ge", "Ge", "Ge", "Ge", "Ge", "Ge", "Ge", "Ge", "Ge", "Ge", "Ge", "Ge", "Ge", "Ge", "Ge", "Ge", "Ge", "Ge", "Ge", "Ge", "Ge", "Ge", "Ge", "Ge", "Ge", "Ge", "Ge", "Ge", "Ge", "Ge", "Ge", "Ge", "Ge", "Ge", "Ge", "Ge", "Ge", "Ge", "Ge", "Ge", "Ge", "Ge", "Ge", "Ge", "Ge", "Ge", "Ge", "Ge", "Ge", "Ge", "Ge", "Ge", "Ge", "Ge", "Ge", "Ge", "Ge", "Ge", "Ge", "Ge", "Ge", "Ge", "Ge", "Ge", "Ge", "Ge", "Ge", "Ge", "Ge", "Ge", "Ge", "Ge", "Ge", "Ge", "Ge", "Ge", "Ge", "Ge", "Ge", "Sn", "Ni", "Sn", "Ge", "Ni", "Sn", "Ni", "Sn", "Sn", "Ni", "Sn", "Sn", "Ni", "Ni", "Sn", "Sn", "Ni", "Ni", "Sn", "Sn", "Sn", "Sn", "Ni", "Ni", "Sn", "Sn", "Ni", "Ni", "Sn", "Sn", "Ni", "Ni", "Sn", "Sn", "Sn", "Sn", "Ni", "Ni", "Sn", "Sn", "Ni", "Ni", "Sn", "Sn", "Ni", "Ni", "Sn", "Sn", "Sn", "Sn"], "cartesian_positions_angstrom": [[1.118, -9.45, -17.272], [-2.96, -5.896, -17.132], [2.552, -7.373, -16.986], [-1.552, -3.851, -16.784], [0.853, -3.417, -16.246], [4.857, -6.895, -16.021], [3.165, -2.88, -15.487], [7.219, -6.413, -15.316], [0.523, -7.752, -15.376], [2.226, -9.916, -14.777], [-1.672, -6.419, -14.751], [1.222, -5.427, -14.662], [4.573, -11.317, -14.669], [2.797, -7.481, -14.338], [5.168, -8.797, -14.277], [-0.85, -4.034, -14.227], [0.453, -1.882, -14.194], [4.246, -5.275, -14.16], [4.106, -11.558, -12.246], [2.085, -8.005, -12.117], [-0.064, -4.587, -12.026], [-2.105, -8.15, -11.913], [5.926, -8.139, -11.776], [4.113, -4.66, -11.62], [0.003, -6.946, -11.231], [2.15, -10.35, -11.179], [3.957, -13.829, -11.143], [1.987, -3.531, -11.074], [-2.046, -3.516, -11.013], [3.977, -6.978, -10.877], [-0.018, -6.971, -8.707], [2.051, -10.398, -8.676], [3.985, -13.876, -8.649], [2.011, -3.48, -8.606], [-2.003, -3.506, -8.568], [3.997, -6.965, -8.473], [0.022, -9.27, -7.822], [-2.009, -5.826, -7.798], [0.001, -2.303, -7.804], [6.018, -5.756, -7.79], [1.965, -5.803, -7.784], [4.027, -9.292, -7.75], [0.0, -2.317, -5.325], [6.02, -5.793, -5.325], [0.0, -9.268, -5.325], [-2.007, -5.793, -5.325], [4.013, -9.268, -5.325], [2.007, -5.793, -5.325], [-2.007, -8.11, -4.506], [4.013, -11.585, -4.506], [2.007, -8.11, -4.506], [0.0, -4.634, -4.506], [6.02, -8.11, -4.506], [4.013, -4.634, -4.506], [-2.007, -8.11, -2.048], [4.013, -11.585, -2.048], [2.007, -8.11, -2.048], [0.0, -4.634, -2.048], [6.02, -8.11, -2.048], [4.013, -4.634, -2.048], [0.0, -6.951, -1.229], [-2.007, -3.476, -1.229], [4.013, -6.951, -1.229], [2.007, -3.476, -1.229], [0.0, 0.0, -1.229], [2.007, -10.427, -1.229], [0.0, -6.951, 1.229], [6.02, -10.427, 1.229], [4.013, -6.951, 1.229], [2.007, -3.476, 1.229], [8.027, -6.951, 1.229], [2.007, -10.427, 1.229], [2.007, -5.793, 2.048], [0.0, -2.317, 2.048], [6.02, -5.793, 2.048], [0.0, -9.268, 2.048], [-2.007, -5.793, 2.048], [4.013, -9.268, 2.048], [2.007, -5.793, 4.506], [0.0, -2.317, 4.506], [6.02, -5.793, 4.506], [0.0, -9.268, 4.506], [-2.007, -5.793, 4.506], [4.013, -9.268, 4.506], [4.013, -4.634, 5.325], [-2.007, -8.11, 5.325], [4.013, -11.585, 5.325], [2.007, -8.11, 5.325], [0.0, -4.634, 5.325], [6.02, -8.11, 5.325], [-2.023, -8.083, 7.745], [-0.007, -4.66, 7.793], [4.053, -4.639, 7.796], [6.015, -8.122, 7.803], [4.015, -11.545, 7.794], [1.98, -8.111, 7.817], [2.024, -3.458, 8.466], [4.006, -13.865, 8.555], [4.002, -6.97, 8.632], [-1.989, -3.489, 8.665], [-0.047, -6.974, 8.662], [2.023, -10.406, 8.706], [2.055, -3.437, 10.867], [-3.979, -6.898, 10.994], [4.017, -6.931, 11.116], [-0.148, -7.016, 11.156], [-1.95, -3.522, 11.164], [2.037, -10.411, 11.223], [1.903, -5.76, 11.595], [0.099, -2.273, 11.751], [6.067, -5.831, 11.995], [4.15, -9.243, 12.096], [-0.056, -9.358, 12.091], [-2.1, -5.799, 12.214], [1.711, -5.135, 14.123], [6.81, -6.45, 14.187], [0.783, -1.566, 14.241], [5.635, -8.45, 14.284], [3.164, -2.929, 14.284], [3.618, -10.937, 14.599], [-2.608, -5.987, 14.624], [4.747, -5.004, 14.584], [-0.275, -7.437, 14.699], [1.435, -9.621, 15.268], [-1.295, -3.88, 15.225], [2.829, -7.57, 15.367], [1.095, -3.5, 15.95], [5.121, -7.033, 16.141], [3.495, -13.493, 16.731], [3.41, -3.036, 16.913], [4.897, -11.44, 17.015], [0.831, -7.919, 17.173], [-1.388, -6.47, 17.362], [2.662, -9.988, 17.458], [5.515, -8.979, 17.648], [1.503, -5.479, 17.574], [-0.759, -4.04, 17.899], [3.244, -7.546, 18.012], [0.638, -1.932, 18.086], [4.645, -5.426, 18.163], [-1.054, -8.438, 18.972], [3.002, -11.955, 18.928], [5.332, -11.474, 19.739], [1.304, -7.99, 19.774], [-1.296, -2.424, 19.96], [2.719, -5.888, 20.01], [0.466, -4.466, 20.259], [4.477, -7.924, 20.345], [7.359, -6.945, 20.458], [3.352, -3.46, 20.52], [1.095, -2.039, 20.783], [5.108, -5.499, 20.841], [-1.5, -6.884, 21.014], [2.497, -10.353, 21.044], [0.86, -6.426, 21.818], [4.825, -9.87, 21.861], [-0.827, -2.51, 22.625], [3.181, -5.985, 22.718], [-3.439, -7.329, 22.768], [0.567, -10.83, 22.892], [2.314, -2.456, 23.208], [6.327, -5.898, 23.168], [5.169, -11.839, 23.323], [1.196, -8.392, 23.416]]}}, {"contact_face": "(310)", "contact_strains_percent": [2.0, -6.9], "area_angstrom2": 83.7, "formula": "Ge97Ni27Sn39", "electron_barrier_eV": 0.7, "hole_barrier_eV": -0.05, "interface_energy_J_per_m2": 0.75, "k_mesh": [4, 4, 1], "largest_force_eV_per_angstrom": 0.045, "relaxation_settled": true, "thickest_mixed_layer_angstrom": 0.2, "contact_atoms": 66, "contact_atoms_over_3.6_angstrom_from_the_semiconductors": 44, "structure_from_the_learned_potential": {"lattice_angstrom": [[-4.013, -6.951, 0.0], [8.027, -6.951, 0.0], [0.798, -4.665, 40.817]], "species": ["Ni", "Ni", "Sn", "Sn", "Ni", "Ni", "Sn", "Sn", "Ni", "Sn", "Sn", "Ni", "Sn", "Sn", "Ge", "Ni", "Sn", "Ge", "Ge", "Ge", "Ge", "Ge", "Ge", "Ge", "Ge", "Ge", "Ge", "Ge", "Ge", "Ge", "Ge", "Ge", "Ge", "Ge", "Ge", "Ge", "Ge", "Ge", "Ge", "Ge", "Ge", "Ge", "Ge", "Ge", "Ge", "Ge", "Ge", "Ge", "Ge", "Ge", "Ge", "Ge", "Ge", "Ge", "Ge", "Ge", "Ge", "Ge", "Ge", "Ge", "Ge", "Ge", "Ge", "Ge", "Ge", "Ge", "Ge", "Ge", "Ge", "Ge", "Ge", "Ge", "Ge", "Ge", "Ge", "Ge", "Ge", "Ge", "Ge", "Ge", "Ge", "Ge", "Ge", "Ge", "Ge", "Ge", "Ge", "Ge", "Ge", "Ge", "Ge", "Ge", "Ge", "Ge", "Ge", "Ge", "Ge", "Ge", "Ge", "Ge", "Ge", "Ge", "Ge", "Ge", "Ge", "Ge", "Ge", "Ge", "Ge", "Ge", "Ge", "Ge", "Ge", "Sn", "Sn", "Ni", "Sn", "Ni", "Ni", "Sn", "Sn", "Sn", "Ni", "Sn", "Sn", "Ni", "Ni", "Sn", "Sn", "Ni", "Ni", "Sn", "Sn", "Sn", "Sn", "Ni", "Ni", "Sn", "Sn", "Ni", "Ni", "Sn", "Sn", "Ni", "Ni", "Sn", "Sn", "Sn", "Sn", "Ni", "Ni", "Sn", "Sn", "Ni", "Ni", "Sn", "Sn", "Ni", "Ni", "Sn", "Sn", "Sn", "Sn"], "cartesian_positions_angstrom": [[0.336, -3.451, -17.014], [4.37, -6.951, -16.997], [2.968, -9.018, -16.789], [-1.095, -5.475, -16.693], [0.606, -9.505, -16.105], [-3.374, -6.046, -15.886], [2.31, -3.091, -15.32], [6.314, -6.462, -15.244], [0.741, -5.033, -14.776], [0.216, -7.494, -14.606], [3.153, -6.448, -14.624], [5.065, -8.545, -14.629], [-0.662, -2.802, -14.556], [4.225, -10.957, -14.338], [-2.651, -7.673, -14.304], [2.398, -8.863, -14.268], [1.033, -11.018, -14.111], [0.131, -4.685, -12.314], [5.839, -8.199, -12.223], [2.037, -8.243, -12.006], [-2.086, -8.016, -11.895], [4.045, -11.61, -11.768], [4.112, -4.592, -11.694], [0.038, -6.94, -11.185], [1.989, -3.45, -11.188], [-1.889, -3.524, -11.163], [7.851, -7.015, -11.139], [3.983, -6.992, -11.088], [2.1, -10.416, -10.842], [-0.001, -6.931, -8.688], [2.002, -3.466, -8.684], [-1.957, -3.485, -8.675], [7.979, -6.971, -8.655], [4.01, -6.958, -8.625], [2.035, -10.409, -8.448], [-2.025, -5.801, -7.823], [2.0, -5.783, -7.804], [-0.016, -9.241, -7.792], [0.01, -2.323, -7.788], [4.078, -9.265, -7.77], [6.007, -5.806, -7.763], [0.0, -2.317, -5.325], [6.02, -5.793, -5.325], [0.0, -9.268, -5.325], [-2.007, -5.793, -5.325], [4.013, -9.268, -5.325], [2.007, -5.793, -5.325], [-2.007, -8.11, -4.506], [4.013, -11.585, -4.506], [2.007, -8.11, -4.506], [0.0, -4.634, -4.506], [6.02, -8.11, -4.506], [4.013, -4.634, -4.506], [-2.007, -8.11, -2.048], [4.013, -11.585, -2.048], [2.007, -8.11, -2.048], [0.0, -4.634, -2.048], [6.02, -8.11, -2.048], [4.013, -4.634, -2.048], [0.0, -6.951, -1.229], [-2.007, -3.476, -1.229], [4.013, -6.951, -1.229], [2.007, -3.476, -1.229], [0.0, 0.0, -1.229], [2.007, -10.427, -1.229], [0.0, -6.951, 1.229], [6.02, -10.427, 1.229], [4.013, -6.951, 1.229], [2.007, -3.476, 1.229], [8.027, -6.951, 1.229], [2.007, -10.427, 1.229], [2.007, -5.793, 2.048], [0.0, -2.317, 2.048], [6.02, -5.793, 2.048], [0.0, -9.268, 2.048], [-2.007, -5.793, 2.048], [4.013, -9.268, 2.048], [2.007, -5.793, 4.506], [0.0, -2.317, 4.506], [6.02, -5.793, 4.506], [0.0, -9.268, 4.506], [-2.007, -5.793, 4.506], [4.013, -9.268, 4.506], [4.013, -4.634, 5.325], [-2.007, -8.11, 5.325], [4.013, -11.585, 5.325], [2.007, -8.11, 5.325], [0.0, -4.634, 5.325], [6.02, -8.11, 5.325], [-2.001, -8.109, 7.767], [-0.032, -4.661, 7.772], [1.993, -8.106, 7.792], [4.046, -4.623, 7.794], [3.985, -11.582, 7.792], [6.024, -8.107, 7.811], [1.992, -3.495, 8.507], [5.992, -10.446, 8.604], [-3.977, -6.948, 8.637], [3.992, -6.944, 8.619], [-0.015, -6.963, 8.658], [2.018, -10.391, 8.729], [1.961, -3.507, 10.927], [5.975, -10.468, 11.05], [3.943, -6.915, 11.081], [-3.885, -6.918, 11.116], [-0.051, -6.946, 11.14], [2.085, -10.335, 11.264], [6.053, -5.807, 11.699], [-0.035, -2.341, 11.795], [-0.095, -9.315, 11.922], [1.914, -5.724, 12.037], [4.157, -9.154, 12.162], [-1.924, -5.738, 12.25], [6.326, -6.471, 14.21], [2.589, -3.055, 14.245], [1.23, -5.194, 14.291], [-0.686, -3.07, 14.328], [4.921, -8.69, 14.365], [-1.375, -5.567, 14.659], [3.309, -6.618, 14.701], [0.421, -7.604, 14.782], [4.349, -11.149, 14.773], [2.626, -8.96, 15.369], [-2.74, -7.586, 15.377], [1.258, -11.035, 15.533], [6.951, -8.113, 16.048], [2.952, -4.613, 16.258], [0.561, -5.069, 16.857], [4.646, -8.584, 17.012], [-0.847, -7.121, 17.168], [3.232, -10.687, 17.254], [-2.562, -5.122, 17.482], [1.411, -8.557, 17.587], [2.566, -2.623, 17.726], [6.588, -6.168, 17.705], [-3.205, -7.542, 18.066], [0.818, -10.988, 18.152], [-0.593, -2.695, 18.196], [3.421, -6.166, 18.278], [5.122, -10.129, 19.061], [1.072, -6.597, 19.055], [-1.249, -7.087, 19.867], [2.778, -10.582, 19.881], [1.355, -2.24, 20.048], [5.371, -5.747, 20.054], [7.628, -7.145, 20.408], [3.608, -3.634, 20.447], [0.725, -4.657, 20.57], [4.745, -8.164, 20.568], [-1.013, -2.619, 20.919], [2.986, -6.055, 20.96], [-2.439, -4.724, 21.138], [1.567, -8.172, 21.13], [3.256, -12.146, 21.944], [-0.758, -8.632, 21.967], [0.937, -2.185, 22.78], [4.914, -5.617, 22.737], [-0.479, -4.278, 22.902], [3.524, -7.772, 22.873], [5.792, -9.194, 23.234], [1.755, -5.672, 23.281], [-1.128, -6.692, 23.541], [2.871, -10.19, 23.472]]}, "structure_relaxed_in_r2scan": {"lattice_angstrom": [[-4.013, -6.951, 0.0], [8.027, -6.951, 0.0], [0.758, -4.646, 40.82]], "species": ["Ni", "Ni", "Sn", "Sn", "Ni", "Ni", "Sn", "Sn", "Ni", "Sn", "Sn", "Ni", "Sn", "Sn", "Ge", "Ni", "Sn", "Ge", "Ge", "Ge", "Ge", "Ge", "Ge", "Ge", "Ge", "Ge", "Ge", "Ge", "Ge", "Ge", "Ge", "Ge", "Ge", "Ge", "Ge", "Ge", "Ge", "Ge", "Ge", "Ge", "Ge", "Ge", "Ge", "Ge", "Ge", "Ge", "Ge", "Ge", "Ge", "Ge", "Ge", "Ge", "Ge", "Ge", "Ge", "Ge", "Ge", "Ge", "Ge", "Ge", "Ge", "Ge", "Ge", "Ge", "Ge", "Ge", "Ge", "Ge", "Ge", "Ge", "Ge", "Ge", "Ge", "Ge", "Ge", "Ge", "Ge", "Ge", "Ge", "Ge", "Ge", "Ge", "Ge", "Ge", "Ge", "Ge", "Ge", "Ge", "Ge", "Ge", "Ge", "Ge", "Ge", "Ge", "Ge", "Ge", "Ge", "Ge", "Ge", "Ge", "Ge", "Ge", "Ge", "Ge", "Ge", "Ge", "Ge", "Ge", "Ge", "Ge", "Ge", "Ge", "Ge", "Sn", "Sn", "Ni", "Sn", "Ni", "Ni", "Sn", "Sn", "Sn", "Ni", "Sn", "Sn", "Ni", "Ni", "Sn", "Sn", "Ni", "Ni", "Sn", "Sn", "Sn", "Sn", "Ni", "Ni", "Sn", "Sn", "Ni", "Ni", "Sn", "Sn", "Ni", "Ni", "Sn", "Sn", "Sn", "Sn", "Ni", "Ni", "Sn", "Sn", "Ni", "Ni", "Sn", "Sn", "Ni", "Ni", "Sn", "Sn", "Sn", "Sn"], "cartesian_positions_angstrom": [[0.348, -3.486, -17.009], [4.384, -6.993, -17.031], [2.969, -9.05, -16.754], [-1.096, -5.494, -16.638], [0.59, -9.522, -16.122], [-3.379, -6.096, -15.856], [2.319, -3.133, -15.286], [6.283, -6.449, -15.21], [0.744, -5.052, -14.741], [0.227, -7.52, -14.586], [3.151, -6.484, -14.634], [5.072, -8.557, -14.634], [-0.651, -2.831, -14.527], [4.243, -10.976, -14.314], [-2.7, -7.712, -14.267], [2.388, -8.877, -14.247], [1.035, -11.012, -14.096], [0.126, -4.68, -12.268], [5.817, -8.18, -12.212], [1.99, -8.226, -11.985], [-2.097, -7.993, -11.857], [4.066, -11.605, -11.745], [4.09, -4.589, -11.687], [0.021, -6.929, -11.147], [1.985, -3.432, -11.176], [-1.882, -3.501, -11.144], [7.828, -7.007, -11.123], [3.95, -6.994, -11.08], [2.1, -10.417, -10.85], [-0.006, -6.918, -8.654], [1.999, -3.457, -8.668], [-1.957, -3.464, -8.656], [7.969, -6.96, -8.638], [3.997, -6.945, -8.613], [2.032, -10.405, -8.451], [-2.035, -5.787, -7.828], [1.995, -5.771, -7.804], [-0.016, -9.239, -7.799], [0.012, -2.311, -7.782], [4.069, -9.253, -7.773], [5.998, -5.801, -7.764], [0.0, -2.317, -5.325], [6.02, -5.793, -5.325], [0.0, -9.268, -5.325], [-2.007, -5.793, -5.325], [4.013, -9.268, -5.325], [2.007, -5.793, -5.325], [-2.007, -8.11, -4.506], [4.013, -11.585, -4.506], [2.007, -8.11, -4.506], [0.0, -4.634, -4.506], [6.02, -8.11, -4.506], [4.013, -4.634, -4.506], [-2.007, -8.11, -2.048], [4.013, -11.585, -2.048], [2.007, -8.11, -2.048], [0.0, -4.634, -2.048], [6.02, -8.11, -2.048], [4.013, -4.634, -2.048], [0.0, -6.951, -1.229], [-2.007, -3.476, -1.229], [4.013, -6.951, -1.229], [2.007, -3.476, -1.229], [0.0, 0.0, -1.229], [2.007, -10.427, -1.229], [0.0, -6.951, 1.229], [6.02, -10.427, 1.229], [4.013, -6.951, 1.229], [2.007, -3.476, 1.229], [8.027, -6.951, 1.229], [2.007, -10.427, 1.229], [2.007, -5.793, 2.048], [0.0, -2.317, 2.048], [6.02, -5.793, 2.048], [0.0, -9.268, 2.048], [-2.007, -5.793, 2.048], [4.013, -9.268, 2.048], [2.007, -5.793, 4.506], [0.0, -2.317, 4.506], [6.02, -5.793, 4.506], [0.0, -9.268, 4.506], [-2.007, -5.793, 4.506], [4.013, -9.268, 4.506], [4.013, -4.634, 5.325], [-2.007, -8.11, 5.325], [4.013, -11.585, 5.325], [2.007, -8.11, 5.325], [0.0, -4.634, 5.325], [6.02, -8.11, 5.325], [-1.994, -8.113, 7.766], [-0.028, -4.667, 7.776], [1.997, -8.114, 7.795], [4.043, -4.626, 7.801], [3.982, -11.594, 7.791], [6.028, -8.116, 7.822], [1.992, -3.494, 8.506], [5.989, -10.465, 8.589], [-3.968, -6.958, 8.624], [3.993, -6.951, 8.607], [-0.009, -6.971, 8.648], [2.02, -10.398, 8.716], [1.952, -3.508, 10.93], [5.975, -10.491, 11.036], [3.954, -6.924, 11.069], [-3.868, -6.929, 11.106], [-0.025, -6.943, 11.138], [2.1, -10.349, 11.258], [6.068, -5.821, 11.666], [-0.053, -2.349, 11.772], [-0.078, -9.318, 11.895], [1.949, -5.734, 12.027], [4.165, -9.168, 12.127], [-1.91, -5.758, 12.243], [6.348, -6.461, 14.191], [2.61, -3.06, 14.224], [1.262, -5.198, 14.281], [-0.68, -3.059, 14.298], [4.926, -8.692, 14.334], [-1.368, -5.556, 14.675], [3.327, -6.616, 14.68], [0.444, -7.586, 14.802], [4.342, -11.128, 14.762], [2.641, -8.946, 15.371], [-2.701, -7.608, 15.35], [1.271, -11.021, 15.515], [6.979, -8.09, 16.025], [2.971, -4.606, 16.262], [0.575, -5.046, 16.826], [4.673, -8.573, 16.985], [-0.839, -7.095, 17.171], [3.249, -10.662, 17.264], [-2.56, -5.117, 17.462], [1.41, -8.56, 17.574], [2.569, -2.623, 17.746], [6.59, -6.145, 17.698], [-3.196, -7.547, 18.038], [0.828, -10.996, 18.127], [-0.584, -2.701, 18.18], [3.441, -6.175, 18.262], [5.119, -10.113, 19.053], [1.073, -6.586, 19.039], [-1.258, -7.079, 19.86], [2.777, -10.572, 19.888], [1.358, -2.222, 20.087], [5.371, -5.722, 20.073], [7.613, -7.153, 20.408], [3.609, -3.647, 20.455], [0.717, -4.647, 20.572], [4.728, -8.142, 20.57], [-1.034, -2.638, 20.871], [2.97, -6.08, 20.932], [-2.443, -4.732, 21.133], [1.559, -8.19, 21.131], [3.236, -12.148, 21.955], [-0.769, -8.64, 21.988], [0.916, -2.176, 22.796], [4.877, -5.593, 22.745], [-0.499, -4.26, 22.935], [3.486, -7.742, 22.908], [5.778, -9.193, 23.214], [1.732, -5.684, 23.271], [-1.14, -6.69, 23.572], [2.865, -10.173, 23.471]]}}], "notes_on_the_results": {"notes": ["at hole barriers under 0.02 eV the Fermi level is inside r²SCAN's own valence band, whose holes may hold the barrier up", "the search could add or remove atoms at the chemical potentials given, as if from a reservoir, and the interface energy includes what that gained; had the two crystals been their only source, with pure elements left over, the same cells would give 0.78 J/m², or less if those elements reacted in turn"]}, "run_times": ["structure search with the learned potential PET-MAD, 10 runs (161 to 205 atoms): 580 to 1,264 s each on 16 vCPUs (AMD EPYC, Intel Xeon).", "r²SCAN relaxation in our DFT code, 2 runs (178 to 180 atoms): 179 to 309 s each on 60 vCPUs (AMD EPYC, Intel Xeon).", "r²SCAN single point in our DFT code (178 atoms): 309 s on 60 vCPUs (AMD EPYC).", "r²SCAN single point in our DFT code, 3 runs (163 to 180 atoms): 117 to 442 s each on 60 vCPUs (AMD EPYC).", "r²SCAN relaxation in our DFT code, 2 runs (163 to 164 atoms): 214 to 333 s each on 16 vCPUs (AMD EPYC)."]}